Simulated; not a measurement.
{"formula": "Sr2Pd(OH)8", "space_group": "P2_1/c", "property": "refractive index and optical absorption", "method": {"name": "r²SCAN by independent particles, moved to HSE06's gap, without excitons, local fields, phonons or spin–orbit coupling", "program": "dft", "known_error": "In our tests on 54 crystals with direct gaps over 1.2 eV, it missed the refractive index measured below the gap by 3% on average, while Abbe numbers were about a quarter too high, and absorption near the edge was often only half the measured."}, "notes": ["If this gap lies between the filled and the empty d levels of Pd, excitations within that shell can absorb light far below it.", "The onsets share the error of HSE06's gap. We have no test on such crystals, and in our tests on nine compounds of Pd, Pt or Ir without moments, none an oxide, fluoride or chloride, HSE06 missed the measured gap by 0.3 eV on average, either way.", "Coordinates of k are in the reciprocal axes of the conventional cell.", "The remaining notes are on the crystal's structure and ground state.", "In our tests on compounds of Rh, Ir, Pd, Pt or Au with oxygen or a halogen, the gap in r²SCAN was typically 30 to 50% narrower than HSE06's, which may itself be too wide."], "structure": {"cell": {"a": 5.955, "b": 10.986, "c": 5.97, "beta": 113.08}, "sites": [["Sr", "4e", 0.271, 0.1278, 0.6045], ["Pd", "2a", 0, 0, 0], ["O", "4e", 0.0163, 0.1683, 0.8756], ["O", "4e", 0.1187, 0.5616, 0.2506], ["O", "4e", 0.345, 0.0248, 0.2357], ["O", "4e", 0.4428, 0.7304, 0.4746], ["H", "4e", 0.1498, 0.6901, 0.7336], ["H", "4e", 0.2402, 0.6255, 0.3406], ["H", "4e", 0.3653, 0.7381, 0.0774], ["H", "4e", 0.4066, 0.0859, 0.1568]], "relaxed_in": "r²SCAN", "starting_structure": "a guess, made by putting other elements into another crystal's structure, and relaxing or resizing it with learned potentials"}, "values": {"refractive_index_at_long_wavelengths": 1.82, "electronic_permittivity": 3.3, "refractive_index_at_589_nm": 1.86, "refractive_index_at_589_nm_by_polarisation": {"nearly perpendicular to the ab plane": 1.85, "along b": 1.86, "at 4° from a": 1.87}, "birefringence_at_long_wavelengths": 0.019, "birefringence_at_589_nm": 0.021, "abbe_number": 25, "onset_of_direct_absorption_at_1_per_μm_eV": 4.18, "onset_above_band_gap_eV": 0.13, "onset_of_direct_absorption_at_10_per_μm_eV": 4.34, "direct_absorption_at_589_nm_per_μm": 0, "efficiency_of_an_ideal_solar_cell_0.5_μm_thick_by_direct_absorption_percent": 0.0}, "ground_state": {"method": "r²SCAN", "program": "dft", "energy_above_hull_meV_per_atom": 0, "magnetic_order": "none"}, "notes_on_the_results": {"notes": ["Every transition is moved up by 1.50 eV, which makes the least direct gap 4.10 eV, as in HSE06. The band gap in HSE06 is 4.04 eV, and without phonons nothing is absorbed between the two.", "The transition across r²SCAN's least direct gap, at a point near k = (0.52, 0.01, −0.45), is weak: its Kane energy 2|p|²/m is 0.02 eV, as a mean over polarisations. Several states lie at each end, and the Kane energy is summed over those at one end. The first transition at that point whose mean Kane energy is 1 eV or more lies 1.41 eV higher.", "Some polarisation reaches 1 per μm at 4.14 eV, and at 4.28 eV all of them do, a spread of 0.14 eV. The first polarisation lies along b and the last at 9° from c, 90° apart.", "Up to 11 eV, the mean ε₂, smoothed by 0.1 eV, has peaks of 0.66 at 4.4 eV, 3.4 at 5.5 eV, 5.2 at 6.4 eV and 4.2 at 7.0 eV."]}, "run_times": {"this_property": ["HSE06 single point with band energies (38 atoms, 32 k-points, bands at 2 k-points): 43 s on 16 vCPUs (Intel Xeon).", "r²SCAN single point with independent-particle optics (38 atoms, 48 k-points, 214 bands, k·p interpolation between the k-points): 58 s on 16 vCPUs (Intel Xeon).", "r²SCAN single point with independent-particle optics (38 atoms, 48 k-points, 1 k-point for the optics, 83 empty bands): 15 s on 16 vCPUs (Intel Xeon).", "Together these used 31 vCPU-minutes."]}}